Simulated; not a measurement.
{"formula": "C14H14N4O6", "space_group": "P-1", "property": "spin–orbit splittings at the band edges", "method": {"name": "r²SCAN with spin–orbit coupling", "program": "dft", "known_error": "In our tests on 11 semiconductors with no atom heavier than tellurium, r²SCAN's split-off energies were typically 5% under the measured ones (in Carrier and Wei, arXiv:cond-mat/0403409), while its gaps are usually too narrow, and its spin splittings have had only one test against measurement (Sakano et al., arXiv:1205.3005)."}, "notes": ["The bands, and so the gap, were made self-consistent with spin–orbit coupling, with no atom moved.", "The crystal has an inversion, which with time reversal keeps every level twofold, so no band's spins are split.", "Coordinates of k are in the reciprocal axes of the conventional cell."], "caution": "The crystal's structure or ground state is in some doubt; see the notes after the results.", "structure": {"cell": {"a": 6.405, "b": 6.596, "c": 8.953, "alpha": 89.12, "beta": 85.43, "gamma": 64.46}, "sites": [["C", "2i", 0.0415, 0.161, 0.2564], ["C", "2i", 0.0273, 0.5822, 0.5394], ["C", "2i", 0.0989, 0.3132, 0.3265], ["C", "2i", 0.137, 0.8815, 0.6749], ["C", "2i", 0.2562, 0.7705, 0.5419], ["C", "2i", 0.4, 0.3506, -0.0048], ["C", "2i", 0.5085, 0.5723, 0.144], ["H", "2i", 0.1292, 0.0782, 0.1509], ["H", "2i", 0.2395, 0.3507, 0.2805], ["H", "2i", 0.2142, 0.4604, 1.0202], ["H", "2i", 0.3267, 0.6881, 0.1743], ["H", "2i", 0.3969, 0.8029, 0.4893], ["H", "2i", 0.4222, 0.1786, -0.02], ["H", "2i", 0.3898, 0.4361, 0.7622], ["O", "2i", 0.09, 0.142, 0.8576], ["O", "2i", 0.3618, 0.0748, 0.6791], ["O", "2i", 0.525, 0.3524, 0.1197], ["N", "2i", 0.2019, 0.6233, 0.4755], ["N", "2i", 0.2012, 0.0433, 0.7422]], "relaxed_in": "r²SCAN+rVV10", "starting_structure": "a measured one from the Crystallography Open Database"}, "values": {"r²SCAN_gap_without_the_coupling_eV": 1.49, "r²SCAN_gap_with_the_coupling_eV": 1.49, "valence_top_at": "zone-boundary point k = (0.5, 0.5, 0.5)", "conduction_bottom_at": "zone-boundary point k = (0.5, 0, 0.5)", "valence_spin_splitting_meV": 0, "valence_spin_splitting_coefficient_α_eV_Å": 0, "conduction_spin_splitting_meV": 0, "conduction_spin_splitting_coefficient_α_eV_Å": 0}, "ground_state": {"method": "r²SCAN+rVV10", "program": "dft", "energy_above_hull_meV_per_atom": 429, "magnetic_order": "none"}, "notes_on_the_results": {"notes": ["Without the coupling, neither edge is a threefold level that lies clear of the other bands, so no split-off energy is given.", "The remaining notes are on the crystal's structure and ground state.", "Its volume ends 7% smaller than in the measured structure from which it began. The calculation leaves out thermal and zero-point expansion.", "In our tests on crystals of molecules, so narrow a gap in r²SCAN+rVV10 was typically 25 to 40% narrower than HSE06's, which may itself be too narrow."]}, "run_times": {"this_property": ["r²SCAN single point, 2 runs (38 atoms): 10 s (32 k-points) and 20 s (144 k-points) on 16 vCPUs (Intel Xeon).", "r²SCAN single point with band energies, 2 runs (38 atoms, 32 k-points): 10 s (bands at 131 k-points) and 10 s (bands at 45 k-points) on 16 vCPUs.", "r²SCAN+SOC single point with band energies (38 atoms, 32 k-points, with a search for the band edges over many further k-points): 27 s on 16 vCPUs (Intel Xeon).", "Together these used 21 vCPU-minutes."]}}